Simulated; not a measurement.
{"material": "Two layers of Bi₂Se₃, parallel", "series": ["One layer on Bi₂Se₃, parallel, on a common lattice: the upper layer changes", "Bi₂Se₃ on one layer, parallel, on a common lattice: the lower layer changes", "Bilayers of one compound, of Bi₂Se₃'s type, with a centre of inversion: the compound changes"], "method": "Plane-wave PAW DFT in VASP, with static nuclei and a dipole correction, for a free-standing stack. It's relaxed in r²SCAN+rVV10 at 380 eV and 9×9 k-points, and again in each of rev-vdW-DF2, optB86b-vdW and LDA, on that method's own lattice. The lattice is the lone layer's. HSE06-D3(BJ) gives single points on the r²SCAN+rVV10 structures, at 350 eV and 6×6 k-points. Levels are generalised Kohn–Sham ones, on the mesh and the lines of symmetry, or for HSE06 on its mesh and at the main method's edges and valleys. Spin–orbit coupling is left out unless it's named, and starts with spin were tried in r²SCAN+rVV10. Each layer's type of structure is assumed, and it may never have been made in that form. The whole upper layer is shifted along the cell's long diagonal, and at each shift only its mean place in the plane is held. Each stacking keeps its symmetry, which in the hollows is threefold. Barriers and stresses are read from a Fourier series through those energies and slopes. Real bilayers switch by moving their walls, so the barrier gives no coercive field. The FFT grids are set by hand, so that compared runs share them, and VASP warns wherever one is under its accurate size.", "definitions": "In the eclipsed stacking the facing anions lie over each other, and the hollow ones are a third and two thirds of the cell's long diagonal from it. A stacking's letters are its planes' sites from the bottom, with capitals for the anions and a space between layers. Two layers are parallel if the sites run the same way from the first plane of each to its second. The binding energy is against the layers alone on the same lattice, per area of one interface, and a spacing is between the facing planes of atoms.", "known_errors": ["Against measurements, r²SCAN+rVV10's mean absolute error, as a share of their mean, is 16% for the steps of BN's and four dichalcogenides' parallel stacks of 2 to 6 layers (chiefly Wang et al., arXiv:2108.07659, and Cao et al., arXiv:2407.20303; 14 values, mostly too low; 18% in changes between like cases, with 13 of 16 the right way; mark met); 2.8% for a BN bilayer's steps up to 1.7 GPa (arXiv:2609.30491; 5 values, mostly too high; 13% in changes between like cases, with 10 of 10 the right way; mark met); 6% for the splittings at K between the layers of WSe₂ (2 values; 36% in changes between like cases, with 1 of 1 the right way; mark met); 7% for bilayers' shear modes (10 values, mostly too low; 29% in changes between like cases, with 4 of 4 the right way; mark met); 6% for their breathing modes (7 values, mostly too low; 48% in changes between like cases, with 5 of 5 the right way; mark met); 51% for a shear wall's width in WS₂ (Weston et al., arXiv:1911.12664, who don't define it; 1 value, too high; mark missed); 0.3% for hexagonal layers' lattice constants, against their bulk crystals' (11 values, mostly too high; 2.2% in changes between like cases, with 53 of 53 the right way; mark met); 1.6% for the distances between layers' middles, against their bulk crystals' (13 values, mostly too high; 3.4% in changes between like cases, with 67 of 67 the right way; mark met). The marks are our own, and were set beforehand.", "Barriers and binding energies weren't checked against measurements. In an early sample of these bilayers, the bridge's energy differs from the RPA's by 6% (40 cases, and 30% at worst) in r²SCAN+rVV10, and by 77% (40 cases, mostly above, and 124% at worst) in HSE06-D3(BJ). Neither the RPA nor HSE06-D3(BJ) has its own spacings, on which that energy depends steeply.", "The LDA has no long-range dispersion. Its binding energies in an early sample of bilayers differ from r²SCAN+rVV10's by 34% (144 cases, mostly below, and 50% at worst).", "In an early sample, Quantum ESPRESSO differs from VASP by 7% (47 cases, mostly below, and at worst −9.9 against +1.9 mV) in the step, and 11% (56 cases, mostly below, and 18% at worst) in the bridge's energy. Each such percentage is the sum of the differences' sizes over the sum of the values'. A later case can differ by more than the sample's worst.", "A Janus layer's own step differs between the codes through Quantum ESPRESSO's potentials, which were made for PBE. In one MoSSe layer its step is 11% under VASP's with PseudoDojo's and 5% over with SG15's, while harder potentials move VASP's by under 2%.", "Band edges and gaps weren't checked against measurements. These methods' gaps, HSE06's included, are usually under a free layer's quasiparticle gap.", "That coupling would move an edge on those atoms by tenths of an eV, and usually narrow the gap."], "layers_from_the_bottom": [{"layer": "Bi₂Se₃", "structure": "of Bi₂Se₃'s type", "r²SCAN+rVV10": {"own_lattice_constant_A": 4.127, "strain_percent": 0.0, "size_of_its_own_step_V": 0.0}}], "symmetry": "The pair has a centre of inversion at every shift, so no stacking has a dipole, and it isn't a sliding ferroelectric.", "lattice_constant_A": {"r²SCAN+rVV10": 4.127, "rev-vdW-DF2": 4.141, "optB86b-vdW": 4.131, "LDA": 4.077}, "binding_energy_in_the_lower_hollow_meV_per_A2": {"r²SCAN+rVV10": 18.11, "LDA": 16.89}, "stackings": {"first hollow": {"sites": "AbCaB CaBcA", "spacing_A": {"r²SCAN+rVV10": 2.822, "rev-vdW-DF2": 2.614, "optB86b-vdW": 2.625, "LDA": 2.397}, "upward_force_left_on_the_upper_layer_eV_per_A_per_cell": {"HSE06-D3(BJ)": -0.154}, "shear_mode_of_rigid_layers_per_cm": {"r²SCAN+rVV10": 12.5, "optB86b-vdW": 14.7, "LDA": 18.2}, "breathing_mode_of_rigid_layers_per_cm": {"r²SCAN+rVV10": 18.0, "rev-vdW-DF2": 19.4, "optB86b-vdW": 19.2, "LDA": 23.7}, "gap_eV": {"r²SCAN+rVV10": 0.849, "rev-vdW-DF2": 0.505, "optB86b-vdW": 0.534, "LDA": 0.385, "HSE06": 1.063}, "valence_and_conduction_edges_against_the_vacuum_above_eV": {"r²SCAN+rVV10": [-5.877, -5.028], "rev-vdW-DF2": [-5.79, -5.285], "optB86b-vdW": [-5.74, -5.206], "LDA": [-5.708, -5.323], "HSE06": [-6.044, -4.981]}, "their_places": {"r²SCAN+rVV10": ["0.05 of the way from Γ to M, with 50% and 50% on the layers from the bottom", "Γ, with 50% and 50% on the layers from the bottom"], "HSE06": ["0.05 of the way from Γ to M, with 50% and 50% on the layers from the bottom", "Γ, with 50% and 50% on the layers from the bottom"]}}, "second hollow": {"sites": "AbCaB AbCaB", "energy_over_the_first_hollow_meV_per_cell": {"r²SCAN+rVV10": 20.16, "HSE06-D3(BJ)": 50.22}, "spacing_A": {"r²SCAN+rVV10": 3.014, "rev-vdW-DF2": 2.905, "optB86b-vdW": 2.905, "LDA": 2.734}, "upward_force_left_on_the_upper_layer_eV_per_A_per_cell": {"HSE06-D3(BJ)": -0.122}, "shear_mode_of_rigid_layers_per_cm": {"r²SCAN+rVV10": 9.1, "optB86b-vdW": 8.9, "LDA": 9.0}, "breathing_mode_of_rigid_layers_per_cm": {"r²SCAN+rVV10": 19.0, "rev-vdW-DF2": 19.4, "optB86b-vdW": 19.4, "LDA": 21.7}, "gap_eV": {"r²SCAN+rVV10": 0.932, "rev-vdW-DF2": 0.601, "optB86b-vdW": 0.629, "LDA": 0.463, "HSE06": 1.151}, "valence_and_conduction_edges_against_the_vacuum_above_eV": {"r²SCAN+rVV10": [-5.938, -5.006], "rev-vdW-DF2": [-5.859, -5.258], "optB86b-vdW": [-5.81, -5.181], "LDA": [-5.751, -5.288], "HSE06": [-6.109, -4.958]}, "their_places": {"r²SCAN+rVV10": ["0.08 of the way from Γ to K, with 50% and 50% on the layers from the bottom", "Γ, with 50% and 50% on the layers from the bottom"], "HSE06": ["0.08 of the way from Γ to K, with 50% and 50% on the layers from the bottom", "Γ, with 50% and 50% on the layers from the bottom"]}}, "bridge": {"sites": "midway between the hollows", "energy_over_the_first_hollow_meV_per_cell": {"r²SCAN+rVV10": 33.94, "LDA": 67.43, "HSE06-D3(BJ)": 64.44}, "spacing_A": {"r²SCAN+rVV10": 3.064, "LDA": 2.74}, "upward_force_left_on_the_upper_layer_eV_per_A_per_cell": {"HSE06-D3(BJ)": -0.127}}, "eclipsed": {"sites": "AbCaB BcAbC", "energy_over_the_first_hollow_meV_per_cell": {"r²SCAN+rVV10": 113.03, "LDA": 148.25, "HSE06-D3(BJ)": 197.52}, "spacing_A": {"r²SCAN+rVV10": 3.7, "rev-vdW-DF2": 3.591, "optB86b-vdW": 3.588, "LDA": 3.435}, "upward_force_left_on_the_upper_layer_eV_per_A_per_cell": {"HSE06-D3(BJ)": -0.096}}}, "sliding_between_the_hollows": {"methods_agree_on_the_lower_hollow": "yes", "barrier_from_the_lower_hollow_meV_per_cell": {"r²SCAN+rVV10": 34.48, "LDA": 72.52}, "barrier_from_the_lower_hollow_meV_per_A2": {"r²SCAN+rVV10": 2.338, "LDA": 5.038}, "barrier_from_the_higher_hollow_meV_per_cell": {"r²SCAN+rVV10": 14.33, "LDA": 8.0}, "largest_shear_stress_out_of_the_lower_hollow_MPa": {"r²SCAN+rVV10": 472.0, "LDA": 937.0}}, "r²SCAN+rVV10_along_the_long_diagonal": {"shift_from_the_eclipsed_stacking_A": [0.0, 1.191, 2.383, 2.978, 3.574, 4.17, 4.766, 5.957], "energy_meV_per_cell": [113.03, 77.5, 0.0, 18.32, 33.94, 29.53, 20.16, 78.63], "spacing_A": [3.7, 3.376, 2.822, 2.94, 3.064, 3.062, 3.014, 3.396]}, "r²SCAN+rVV10_structure_in_the_first_hollow": {"cell_A": [[3.5742, -2.0635, 0.0], [3.5742, 2.0635, 0.0], [0.0, 0.0, 32.0]], "fractional_positions": {"Se": "0.0000 0.0000 0.2365; 0.6667 0.6667 0.3462; 0.3333 0.3333 0.4559; 0.6667 0.6667 0.5441; 0.3333 0.3333 0.6538; 0.0000 0.0000 0.7635", "Bi": "0.3333 0.3333 0.2853; 0.0000 0.0000 0.4069; 0.0000 0.0000 0.5931; 0.6667 0.6667 0.7147"}}, "run_times": ["r²SCAN+rVV10 relaxation in VASP, 3 runs (5 atoms): 125 to 232 s each on 8 vCPUs (AMD EPYC).", "r²SCAN+rVV10 relaxation in VASP, 8 runs (10 atoms): 262 to 1,176 s each on 16 vCPUs (AMD EPYC).", "r²SCAN+rVV10 single point and bands in VASP, 2 runs (10 atoms): 163 to 410 s each on 32 vCPUs (AMD EPYC).", "r²SCAN+rVV10 single points in VASP, 2 runs (10 atoms): 893 to 1,090 s each on 16 vCPUs (AMD EPYC).", "rev-vdW-DF2 relaxation in VASP, 5 runs (5 to 10 atoms): 67 to 442 s each on 8 vCPUs (AMD EPYC, Intel Xeon).", "rev-vdW-DF2 relaxation in VASP, 5 runs (10 atoms): 627 to 902 s each on 16 vCPUs (AMD EPYC).", "rev-vdW-DF2 single point and bands in VASP, 2 runs (10 atoms): 114 to 182 s each on 16 vCPUs (AMD EPYC).", "rev-vdW-DF2 single point and bands with spin–orbit coupling in VASP, 2 runs (10 atoms): 408 to 791 s each on 32 vCPUs (AMD EPYC, Intel Xeon).", "rev-vdW-DF2 single points in VASP, 2 runs (10 atoms): 581 to 652 s each on 8 vCPUs (AMD EPYC).", "optB86b-vdW relaxation in VASP, 5 runs (5 to 10 atoms): 60 to 337 s each on 8 vCPUs (AMD EPYC, Intel Xeon).", "optB86b-vdW relaxation in VASP, 5 runs (10 atoms): 400 to 696 s each on 16 vCPUs (AMD EPYC).", "optB86b-vdW single point and bands in VASP, 2 runs (10 atoms): 167 to 191 s each on 16 vCPUs (AMD EPYC).", "optB86b-vdW single points in VASP, 2 runs (10 atoms): 447 to 730 s each on 8 vCPUs (AMD EPYC, Intel Xeon).", "LDA relaxation in VASP, 5 runs (5 to 10 atoms): 47 to 293 s each on 8 vCPUs (AMD EPYC, Intel Xeon).", "LDA relaxation in VASP, 5 runs (10 atoms): 458 to 680 s each on 16 vCPUs (AMD EPYC, Intel Xeon).", "LDA single point and bands in VASP, 2 runs (10 atoms): 137 to 140 s each on 16 vCPUs (AMD EPYC).", "LDA single points in VASP, 2 runs (10 atoms): 317 to 736 s each on 8 vCPUs (AMD EPYC, Intel Xeon).", "HSE06-D3(BJ) single point in VASP, 4 runs (10 atoms): 943 to 2,116 s each on 32 vCPUs (AMD EPYC, Intel Xeon).", "r²SCAN+rVV10 single points with spin in VASP, 2 runs (10 atoms): 936 to 964 s each on 16 vCPUs (AMD EPYC, Intel Xeon).", "r²SCAN+rVV10 single points of the layers, together and alone, in VASP, 2 runs (10 atoms): 330 to 334 s each on 16 vCPUs (AMD EPYC).", "r²SCAN+rVV10 relaxation in VASP (10 atoms): 645 s on 32 vCPUs (Intel Xeon)."]}